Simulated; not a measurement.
{"step": "Ta((CH3)3CNH)N* → TaN* + (CH3)3CNH*", "face": "ε-TaN(10-11)", "about": "Part of a network of reactions for the thermal atomic layer deposition of TaN on itself. The slab was cut from the crystal at rev-vdW-DF2's lattice (a = 5.210, c = 2.913 Å), and is 9.2 Å thick, with its lowest 58% of atoms held and N outermost. In rev-vdW-DF2 it had the lowest surface energy of 12 endings with the film's own formula, of 4 low-index faces that aren't polar, each in its smallest cell. In rev-vdW-DF2's tests of this slab with Cl, CO and an adatom, a finer k-mesh than the energies' moved an energy of adsorption by up to 0.02 eV (0.7%), a wider cell (where the site was the same) by 0.006 eV (0.3%), and more held layers by 0.03 eV (1.1%), where the percentages are of those energies' mean size. Vibrations are taken on a rigid slab, so by the reduced mass the stretch of a bond to one of its N, other than H's, can be a quarter or more too low. The film is taken to be this form of the crystal, though it may grow in another, or be amorphous.", "method": "Plane-wave PAW DFT in our DFT code. rev-vdW-DF2 made the structures and vibrations, from starts that learned potentials proposed, and r²SCAN+rVV10, optB88-vdW and RPBE are single points on those structures. optB88-vdW is close kin to rev-vdW-DF2, so their agreement shows little, and RPBE has no dispersion, so it binds large fragments too weakly. A star marks what is adsorbed. Each fragment is alone in its cell on a clean face, where a film that grows is crowded and rough. Energies are electronic, with no zero-point energy unless they say so. The slab is Ta48N48, with its lowest 56 atoms held, in a cell of 1.12 nm² by 27.5 Å, with a dipole correction. Its k-mesh is 2×2 shifted for structures and 3×3 shifted for energies, which are extrapolated from a Gaussian smearing of 0.2 eV. Each energy had a search for lower electronic states. rev-vdW-DF2's also tested for a magnet, and the other methods have spin only where it found one. Wavenumbers are with the slab held still, so by the reduced mass the stretch of a bond to one of its atoms is too low, by up to about half where that atom is much the lighter. Reactants and products are each at their lowest found, and apart, from runs that aren't among those timed here. Atoms count as bonded within 1.22 times the sum of their covalent radii plus 0.1 Å, and hollows of different stacking aren't told apart.", "search": "The learned potential PET-MAD began 18 scans and 40 guesses with the bonds half made, and refined the lowest, which it also tried at 24 other places. Another learned potential climbed from 32 copies of the lowest tops. DFT tried 2 of the lowest paths, and a lower one may exist. Moves between sites and conformers are taken to be faster than the step. One calculator jumped between all these structures, which is the likely cause of any warning on its trajectory's energy.", "known_errors": ["Against 15 barriers of small molecules on Ru, Rh, Ir and NiAl, derived from measurements (three are those of functionals that match molecular beams, one of them RPBE), the mean absolute error was 0.41 eV (46% of the mean size) in rev-vdW-DF2, 0.50 (55%) in r²SCAN+rVV10, 0.35 (39%) in optB88-vdW and 0.16 (18%) in RPBE. On average rev-vdW-DF2 put the 7 from the gas 0.56 eV (77%) too low, the 5 splittings on the surface 0.29 eV (31%) too low and the 3 recombinations 0.28 eV (22%) too high. In rev-vdW-DF2, 29 differences between them of over 0.2 eV (0.87 on average) were 58% off, and 86% had the right sign. So rev-vdW-DF2 missed our pass mark (0.2 eV and 25%, with differences under 50% off and 85% right in sign). RPBE met it. Trends between faces are barely tested. No measured case had a halogen, a precursor or a large ligand, or was on Mo or a silicide.", "In all 26 whole reactions that were checked against tabulated enthalpies (of metal halides, carbonyls and RuO₄), all four methods put the way from the gaseous precursor to the film too far uphill, by a mean 1.6 to 1.9 eV a molecule (47% to 57% of the mean size). Their spread doesn't show this error, and how it's shared among the steps is unknown.", "A random 162 steps were searched again on PET-MAD alone, about three times as hard and from another seed. In rev-vdW-DF2 its top was over 0.1 eV lower (about 14% of a typical barrier) in 24, and that much higher in 11. Only 10 of the lower ones were converged saddles that lead to the products, and those were at most 0.5 eV lower.", "As a test of the program alone, VASP made r²SCAN+rVV10 single points on the same structures for 1099 steps of smaller fragments without spin. Its barriers differed from our DFT code's by a mean 0.004 eV (0.6% of their mean size), and by at most 0.03."], "top_above_the_reactants_eV": {"rev-vdW-DF2": 0.87, "r²SCAN+rVV10": 0.77, "optB88-vdW": 0.78, "RPBE": 0.65, "range": "0.22 eV, 29% of their mean size (0.10 eV without RPBE)"}, "reaction_energy_eV": {"rev-vdW-DF2": -0.01, "r²SCAN+rVV10": 0.0, "optB88-vdW": -0.15, "RPBE": -0.08, "range": "0.15 eV, of values near zero (0.15 eV without RPBE)", "signs": "too near zero to tell"}, "rates": {"about": "By transition-state theory, at kT/h over the highest in free energy of the top and the two sides, with no tunnelling, diffusion or count of equivalent paths. Where two fragments meet, a constant is per site, and is to be multiplied by both coverages. The adsorbate's atoms vibrate harmonically on a rigid slab, with imaginary modes and those under 50 cm⁻¹ raised to that, which understates the entropy of what is loosely bound.", "°C": [200, 300, 400], "forward": {"rev-vdW-DF2_zero_point_change_to_the_top_eV": -0.01, "rev-vdW-DF2_prefactor_over_the_top_at_300_°C_per_s": "1.6e+13", "log10_rate_constant_per_s": {"rev-vdW-DF2": [3.9, 5.6, 6.8], "r²SCAN+rVV10": [5.0, 6.5, 7.5], "optB88-vdW": [4.9, 6.4, 7.5], "RPBE": [6.3, 7.6, 8.4], "range": [2.4, 2.0, 1.6], "range_without_RPBE": [1.1, 0.9, 0.7]}}, "backward": {"rev-vdW-DF2_zero_point_change_to_the_top_eV": -0.03, "rev-vdW-DF2_prefactor_over_the_top_at_300_°C_per_s": "8.4e+12", "log10_rate_constant_per_s": {"rev-vdW-DF2": [3.8, 5.4, 6.6], "r²SCAN+rVV10": [4.9, 6.4, 7.4], "optB88-vdW": [3.2, 5.0, 6.2], "RPBE": [5.4, 6.7, 7.7], "range": [2.2, 1.7, 1.5], "range_without_RPBE": [1.7, 1.4, 1.2]}}}, "in_rev-vdW-DF2": {"apart": {"Ta((CH3)3CNH)N*": "Ta to 2 N and 4 Ta; N to 1 Ta; N to 2 Ta", "TaN*": "Ta to 1 N and 4 Ta; N to 2 Ta", "(CH3)3CNH*": "N to 2 Ta"}, "along_the_path": {"before": {"eV_against_the_top_on_the_structures_mesh": -0.37, "parting_Ta1–C7_Å": 2.91, "bonded": "Ta to 2 N and 4 Ta; N to 2 Ta (×2)"}, "top": {"eV_against_the_top_on_the_structures_mesh": 0.0, "parting_Ta1–C7_Å": 5.16, "bonded": "Ta to 2 N and 4 Ta; N to 1 Ta; N to 2 Ta"}, "after": {"eV_against_the_top_on_the_structures_mesh": -0.23, "parting_Ta1–C7_Å": 4.52, "bonded": "Ta to 2 N and 4 Ta; N to 2 Ta (×2)"}}, "at_the_top": {"bonds_to_the_slab_Å": {"Ta1–N(s)": [1.97, 2.05], "Ta1–Ta(s)": [2.81, 2.99, 3.02, 3.36], "N15–Ta(s)": [2.0], "N17–Ta(s)": [2.07, 2.4]}, "own_bonds_Å": {"C2–C6": 1.53, "C6–C7": 1.53, "C6–C11": 1.54, "C6–N15": 1.49, "Ta1–N17": 1.88}, "bader_charge_e": -0.35, "bader_charges_e": {"Ta1": 1.52, "C2": 0.02, "C6": 0.35, "C7": 0.02, "C11": 0.02, "N15": -1.17, "N17": -1.39}, "work_function_eV": {"clean": 4.28, "with_it": 3.86}, "d_band_centre_of_the_bonded_atoms_when_clean_eV": 0.92, "moment_of_the_cell_μB": 0.82, "largest_move_of_a_slab_atom_Å": 0.19, "wavenumbers_cm-1": "105i 47 60 69 87 148 155 172 235 237 246 287 296 313 364 390 450 504 533 561 693 772 899 904 930 934 1015 1017 1152 1176 1201 1333 1339 1345 1374 1422 1430 1434 1447 1451 1462 2929 2932 2941 2994 2996 3006 3007 3016 3025 3237", "structure_Å": "Ta1 0.00 0.00 0.98; C2 3.04 6.11 3.17; H3 3.62 6.70 2.47; H4 2.02 6.53 3.23; H5 3.50 6.18 4.17; C6 2.97 4.64 2.73; C7 2.12 3.83 3.71; H8 2.07 2.77 3.40; H9 1.10 4.22 3.76; H10 2.55 3.86 4.72; C11 4.39 4.04 2.65; H12 4.36 3.01 2.27; H13 4.85 4.04 3.65; H14 5.02 4.65 1.99; N15 2.33 4.57 1.38; H16 1.53 3.91 1.45; N17 1.55 -1.05 0.87; Ta(s) -1.63 0.22 -1.30; Ta(s) 0.32 2.79 -0.87; Ta(s) 0.46 -2.42 -0.77; N(s) 0.43 0.75 -0.88; Ta(s) 2.61 0.11 -0.48; N(s) -1.18 -1.35 0.17; Ta(s) 2.55 5.43 -0.41"}}, "run_times": ["a search for a fragment's poses with the learned potential PET-MAD (113 atoms): 837 s on 16 vCPUs (AMD EPYC).", "a search for a step's saddles with the learned potential PET-MAD (113 atoms): 2,848 s on 16 vCPUs (AMD EPYC).", "rev-vdW-DF2 search for a saddle and its ends in our DFT code, with the learned potential PET-MAD choosing the steps, 3 runs (113 atoms): 1,315 to 3,771 s each on 16 vCPUs (AMD EPYC).", "rev-vdW-DF2 relaxation of a slab in our DFT code (96 atoms): 72 s on 16 vCPUs (AMD EPYC).", "rev-vdW-DF2 single point on a slab in our DFT code, with a search for lower electronic states, 2 runs (96 atoms): 88 to 674 s each on 16 vCPUs (AMD EPYC, Intel Xeon).", "r²SCAN+rVV10 single point on a slab in our DFT code, with a search for lower electronic states (96 atoms): 280 s on 16 vCPUs (AMD EPYC).", "optB88-vdW single point on a slab in our DFT code, with a search for lower electronic states (96 atoms): 127 s on 16 vCPUs (Intel Xeon).", "RPBE single point on a slab in our DFT code, with a search for lower electronic states (96 atoms): 103 s on 16 vCPUs (Intel Xeon).", "searches for saddles and their ends with a learned potential, and not DFT (113 atoms): 39 s on one shared H100.", "rev-vdW-DF2 single point on a slab in our DFT code, with a search for lower electronic states (113 atoms): 782 s on 32 vCPUs (Intel Xeon).", "r²SCAN+rVV10 single point on a slab in our DFT code, with a search for lower electronic states (113 atoms): 5,226 s on 32 vCPUs (Intel Xeon).", "optB88-vdW single point on a slab in our DFT code, with a search for lower electronic states (113 atoms): 446 s on 32 vCPUs (AMD EPYC).", "RPBE single point on a slab in our DFT code, with a search for lower electronic states (113 atoms): 413 s on 32 vCPUs (AMD EPYC).", "rev-vdW-DF2 force constants of an adsorbate by finite differences in our DFT code, 3 runs (113 atoms): 2,324 to 3,816 s each on 16 vCPUs (AMD EPYC, Intel Xeon)."]}